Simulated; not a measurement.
{"material": "amorphous Si₅₈Al₄₂ oxynitride with 47% N", "nominal_atomic_percent": {"Al": 17.15, "N": 27.81, "O": 31.36, "Si": 23.68}, "how_its_cells_were_made": "The learned potential PET-MAD-S 1.6 cooled 6 melts of about 100 atoms (starting temperature 3800 to 4300 K) at 85 to 94 K/ps, with its pressure corrected to DFT's, to 45% of their starting temperature, and then to 300 K in a few ps. VASP, in r²SCAN+rVV10 without spin, then relaxed each glass's atoms and volume at 0 K. Springs kept the hot anions from pairing. So fast a quench leaves more disorder than a real glass has, and the composition may really crystallise or unmix.", "cell": "Number 6 of 6. One cell's values scatter about the glass's.", "atoms_in_the_cell": {"Al": 17, "N": 29, "O": 32, "Si": 25}, "structure": {"method": "A learned potential's quench, last relaxed in r²SCAN+rVV10 by our DFT code.", "cubic_cell_side_angstrom": 10.371, "positions_angstrom": {"Al": [[6.48, 9.26, 4.44], [9.0, 6.08, 8.52], [4.07, 5.04, 8.98], [6.23, 1.11, 9.88], [3.59, 1.8, 2.77], [5.69, 2.89, 4.32], [1.42, 4.28, 8.2], [0.66, 1.57, 3.29], [2.45, 9.2, 3.26], [1.34, 6.7, 0.96], [2.13, 10.22, 8.14], [9.17, 2.95, 8.19], [1.14, 8.42, 5.71], [4.21, 0.64, 5.57], [7.56, 4.76, 6.12], [3.75, 0.35, 0.6], [3.85, 8.3, 5.59]], "N": [[5.04, 6.88, 5.96], [8.09, 5.28, 9.91], [9.39, 4.28, 1.93], [6.35, 3.08, 10.26], [0.95, 4.66, 4.24], [3.33, 4.92, 4.69], [0.34, 9.93, 8.16], [4.79, 2.53, 6.34], [9.36, 1.77, 3.91], [8.82, 4.09, 5.04], [3.88, 4.74, 0.38], [3.4, 3.25, 8.77], [2.27, 7.56, 4.48], [6.28, 0.88, 7.99], [4.96, 6.08, 3.0], [1.2, 3.95, 10.12], [5.7, 5.47, 8.42], [1.34, 7.59, 9.6], [1.95, 3.3, 6.62], [10.13, 9.71, 0.36], [6.26, 8.3, 8.32], [7.77, 6.45, 6.94], [2.35, 5.76, 2.2], [9.43, 2.25, 9.88], [9.44, 1.75, 6.79], [4.64, 3.47, 2.6], [7.37, 3.55, 7.7], [7.6, 6.61, 2.15], [8.3, 9.45, 6.82]], "O": [[2.58, 5.75, 8.07], [10.15, 7.43, 6.2], [5.82, 8.51, 3.04], [5.56, 7.4, 0.64], [7.81, 10.34, 9.59], [2.69, 10.31, 9.7], [9.3, 8.74, 2.77], [6.94, 2.6, 2.82], [1.5, 8.25, 1.9], [5.42, 1.25, 1.17], [2.2, 2.29, 3.99], [9.62, 6.32, 3.76], [5.15, 9.84, 10.12], [3.38, 10.36, 2.28], [3.08, 0.87, 7.08], [7.84, 7.95, 4.71], [0.33, 9.96, 5.55], [0.93, 10.24, 3.0], [0.58, 2.14, 1.69], [2.5, 8.41, 7.16], [3.02, 9.8, 4.9], [8.32, 0.87, 1.49], [3.95, 7.52, 9.14], [7.11, 2.18, 5.51], [4.75, 1.39, 4.07], [9.2, 7.76, 8.85], [10.01, 4.63, 7.98], [5.29, 9.55, 5.72], [3.07, 2.09, 0.97], [9.97, 6.65, 0.93], [6.09, 4.6, 5.02], [7.3, 0.21, 3.84]], "Si": [[8.02, 1.31, 2.99], [5.27, 8.29, 9.7], [3.91, 5.04, 2.04], [6.08, 6.8, 7.4], [3.34, 2.54, 7.26], [2.5, 7.34, 8.49], [2.11, 5.92, 3.87], [5.84, 2.82, 1.51], [2.82, 3.4, 0.02], [6.82, 4.36, 9.22], [8.82, 2.42, 5.35], [2.12, 3.71, 5.0], [8.6, 7.83, 6.25], [10.3, 3.23, 0.72], [9.8, 0.07, 6.81], [8.58, 7.41, 3.26], [7.15, 9.78, 8.04], [6.34, 2.24, 7.02], [8.69, 5.67, 1.1], [9.72, 4.67, 3.68], [5.97, 7.17, 2.19], [4.86, 5.68, 4.72], [0.19, 9.24, 1.91], [0.05, 8.7, 9.35], [9.09, 0.68, 0.08]]}}, "density": {"method": "The volume that VASP's r²SCAN+rVV10 gave after the learned potential's quench.", "known_error": "It was 4% from the measured density (root mean square) in 45 oxide glasses and dense films.", "g_per_cm3": 3.09}, "thermal_conductivity": {"method": "Calculated by the harmonic theory of Allen and Feldman, in r²SCAN+rVV10 without spin, by our plane-wave PAW DFT code. That relaxed the cell's atoms again at its volume, to 0.003 eV/Å, and found its force constants by perturbation theory, at 500 eV and Γ. They were interpolated to 4×4×4 wavevectors, with the long-ranged forces of the Born charges. A mode's diffusivity sums its couplings to the others by the heat flux, and we gave that sum's delta function a Gaussian's standard deviation of 1.6 meV, which is four spacings of the lower half of the modes. The modes have Bose–Einstein statistics, and the structure is frozen at every temperature. Anharmonicity, the long free paths of sound waves, any electrons' heat and a film's interfaces are left out.", "known_error": "It usually reads low, and it failed its check on films. For about 55 bulk oxide glasses at room temperature, it gave a median 0.8 of the measured value, and 0.65 to 1.1 for eight in ten. About a quarter of those were measured as diffusivities, which we multiplied by our own heat capacities. For 19 oxide and nitride films the median was 0.8 too, but that range was 0.5 to 1.6, and it predicted the changes between one laboratory's films no better than assuming none. In–Zn and In–Ga–Zn oxides read 0.45 to 0.75, and no oxide of Hf or Zr could be checked. Other temperatures are nearly unchecked, and the cold values can be much lower still, as Si₃N₄'s was at 100 K.", "cautions": ["Some of these results are doubtful; see the notes after them."], "at_300_k_w_per_m_k": 1.47, "along_x_y_and_z_at_300_k_w_per_m_k": [1.42, 1.43, 1.57], "by_temperature_w_per_m_k": {"100 K": 0.544, "150 K": 0.882, "200 K": 1.14, "250 K": 1.33, "300 K": 1.47, "400 K": 1.66, "500 K": 1.77, "600 K": 1.84}, "notes_on_the_results": {"cautions": ["In this cell, halving or doubling the Gaussian changes the value at 100 K by 13%."]}}, "dielectric_response": {"method": "Perturbation theory in r²SCAN+rVV10 by our DFT code, on a shifted 2×2×2 mesh, with the ions' part from the harmonic modes at Γ. One soft mode can dominate that part in a cell.", "known_error": "These weren't themselves checked against measurements. In 356 oxide cells both constants were a median 2% above those of a method in VASP, whose static constant erred by about 25% against measured oxides. That one was 1.6 to 1.8 times too high for five of nine films with much La or Zr, and only 0.4 to 0.6 of the four highest measured constants, those of Nb₂O₅, SrTa₂O₆, LaLuO₃ and a bismuth borate.", "electronic_dielectric_constant": 3.44, "static_dielectric_constant": 8.66, "mean_born_charges_e": {"Al": 2.89, "N": -2.33, "O": -1.97, "Si": 3.26}}, "run_times": ["r²SCAN+rVV10 relaxation, perturbation theory with a field and Allen–Feldman sums in our DFT code (103 atoms): 353 s on 16 vCPUs (AMD EPYC)."]}